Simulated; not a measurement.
{"material": "amorphous Ti₀.₇Ga₀.₃O₁.₈₅ on monolayer MoTe₂", "family": "amorphous insulators on monolayer channels", "design": {"channel": "MoTe2", "host": "Ti", "guest": "Ga", "share": 0.3, "nitrogen": 0}, "what": "one periodic stack of amorphous Ti₀.₇Ga₀.₃O₁.₈₅ and monolayer MoTe₂, with two interfaces", "formula": "Ga16Mo12Ti37H8O102Te24", "method": "A stack is periodic, with one perfect trigonal prismatic sheet of 12 formula units between the two faces of a film of the insulator. The film was melted and quenched alone by the learned potential PET-MAD, with every mass set to 25 u, and four hydrogens on each face, which extra anions balance (two H₂O in an oxide). Restraints kept it within 21 Å, the anions apart, and each hydrogen on an anion near its face. That potential, with D3's dispersion, laid the sheet on the film and set the stack's height. Then r²SCAN+rVV10 relaxed its atoms for up to about eight steps at Γ, and r²SCAN at one other k-point lined up the sheet and the film's middle by the potentials at their atoms. The insulator's edges are medians over 6 cells of the glass alone, which PET-MAD quenched and r²SCAN relaxed. They are from PBE0 with 1/ε∞ of exact exchange, in one snapshot of PET-MAD's zero-point and 300 K vibrations. The sheet is cut from the 2H crystal, as r²SCAN+rVV10 relaxes that. Its edges are the free sheet's in HSE06, each moved as spin–orbit coupling moves r²SCAN's. The code is our DFT code, but for the crystal, the spin–orbit shifts and the glass's ε∞, which are VASP's.", "check_against_measurements": {"summary": "This method failed its check, against 20 barriers for holes by photoemission on MoS₂ and WS₂ of one or more layers. A change of insulator was 1.31 eV off (root mean square), where 0.5 was allowed and predicting no change gives 1.28. The values were 1.0 eV off, and the worst, one each of TiO₂ and ZnO, 2.5 eV. Three changes of channel on silica were 0.95 eV off, against 0.57. Six conduction edges by internal photoemission were from 0.4 eV too low to 1.4 eV too high. These figures are from before hydrogen was tethered to the anions in the melt. The channel's gap, which the barrier for electrons subtracts, is unchecked, as are the density, the permittivity and the bonds.", "properties": {}}, "caveats": ["The barriers rest on the dipoles of the film's faces, which the potential and the assumed amount of hydrogen set, and the standard errors leave that out. The potential feels no long-range field, and nothing keeps a film unpolarised. So a stack's barriers are for the film's middle, between faces whose own can differ by 2 eV. An insulator that is grown on a sheet may meet it quite differently, and its screening of the sheet's gap isn't included.", "A stack has a gap if r²SCAN gives it over 0.3 eV at its one k-point. The others are averaged in, and the mean is unsound if they are the majority.", "By our own rule, a cell is partly crystallised if its cations' strongest Bragg peak is over half a perfect crystal's. Glassy ones have 0.15 to 0.4 of it, and some lie between.", "The hybrid's gaps of these glasses can miss those of real films by about 2 eV either way. Silica's is 9.9 eV against a measured 8.9 (Afanas'ev and Stesmans, 2000).", "The quick quench leaves defects in some films, such as molecules of water, or silicon with under four anions."], "this_stack": {"electron_barrier_ev": -0.156, "hole_barrier_ev": 3.803, "r2scan_gap_at_one_k_point_ev": 0.379}, "mean_of_all_stacks": {"electron_barrier_ev": 0.142, "hole_barrier_ev": 3.504, "percent_with_a_gap": 100.0}, "partly_crystallised": false, "strongest_bragg_peak_of_the_cations": 0.164, "closest_pair_across_without_hydrogen": {"atoms": "Te–O", "angstrom": 3.07}, "hydrogens_on_no_anion": 0, "oxygens_with_two_or_more_hydrogens": 0, "quench_ps": 15.0, "structure_from_learned_potential": {"lattice_angstrom": [[12.271, 0.0, 0.0], [-6.135, 10.627, 0.0], [0.0, 0.0, 24.811]], "sites_fractional": [["Mo", 0.1545, 0.6463, 0.0796], ["Te", 0.8202, 0.3105, 0.005], ["Te", 0.8197, 0.3102, 0.1512], ["Mo", 0.3203, 0.9785, 0.0788], ["Te", 0.9892, 0.6457, 0.0078], ["Te", 0.9859, 0.645, 0.1517], ["Mo", 0.1529, 0.1436, 0.0787], ["Te", 0.8201, 0.81, 0.0053], ["Te", 0.8182, 0.8102, 0.1506], ["Mo", 0.3202, 0.4779, 0.078], ["Te", 0.9853, 0.1414, 0.0067], ["Te", 0.984, 0.1414, 0.15], ["Mo", 0.4867, 0.8114, 0.0787], ["Te", 0.1527, 0.4782, 0.0066], ["Te", 0.1526, 0.478, 0.1499], ["Mo", 0.4866, 0.3104, 0.0777], ["Te", 0.1531, 0.9775, 0.0063], ["Te", 0.1529, 0.9779, 0.152], ["Mo", 0.653, 0.6441, 0.0778], ["Te", 0.3189, 0.3104, 0.0057], ["Te", 0.3211, 0.3114, 0.15], ["Mo", 0.8175, 0.9753, 0.0779], ["Te", 0.4867, 0.6448, 0.0056], ["Te", 0.4868, 0.644, 0.1506], ["Mo", 0.6532, 0.1446, 0.0781], ["Te", 0.3199, 0.8112, 0.0065], ["Te", 0.3211, 0.8126, 0.1521], ["Mo", 0.8206, 0.477, 0.0786], ["Te", 0.4859, 0.1437, 0.0051], ["Te", 0.4872, 0.1453, 0.1508], ["Mo", 0.9864, 0.8119, 0.0791], ["Te", 0.6535, 0.4769, 0.0058], ["Te", 0.6532, 0.4774, 0.1503], ["Mo", 0.9851, 0.3095, 0.0782], ["Te", 0.6521, 0.9769, 0.0055], ["Te", 0.653, 0.9782, 0.1511], ["O", 0.3784, 0.2459, 0.4864], ["Ga", 0.7726, 0.0009, 0.5638], ["Ga", 0.9955, 0.6962, 0.5238], ["O", 0.7547, 0.8455, 0.5598], ["O", 0.2745, 0.8374, 0.7423], ["Ti", 0.5307, 0.4454, 0.5193], ["O", 0.6376, 0.9999, 0.6026], ["O", 0.497, 0.9254, 0.7102], ["O", 0.2154, 0.4142, 0.4173], ["O", 0.0343, 0.2744, 0.8982], ["O", 0.0934, 0.6553, 0.5745], ["O", 0.7178, 0.0788, 0.4064], ["O", 0.2079, 0.9052, 0.644], ["O", 0.7519, 0.0576, 0.8633], ["O", 0.7225, 0.0768, 0.7494], ["O", 0.4151, 0.4921, 0.7943], ["Ti", 0.1624, 0.5473, 0.7447], ["Ga", 0.8703, 0.7898, 0.4171], ["Ga", 0.9563, 0.0556, 0.6614], ["O", 0.6707, 0.8346, 0.4478], ["O", 0.6235, 0.2569, 0.7393], ["O", 0.0447, 0.3176, 0.5057], ["O", 0.054, 0.6595, 0.2946], ["O", 0.4962, 0.3746, 0.6904], ["O", 0.469, 0.979, 0.8146], ["O", 0.6137, 0.621, 0.5062], ["Ga", 0.6529, 0.9989, 0.6791], ["O", 0.477, 0.4441, 0.5925], ["Ti", 0.3813, 0.661, 0.6586], ["O", 0.7323, 0.6924, 0.638], ["Ga", 0.0179, 0.5882, 0.6401], ["Ga", 0.4524, 0.2122, 0.6613], ["O", 0.0074, 0.7046, 0.6886], ["O", 0.0152, 0.9438, 0.6376], ["Ti", 0.3446, 0.9174, 0.6754], ["O", 0.0359, 0.0565, 0.729], ["O", 0.5465, 0.7571, 0.6541], ["O", 0.3117, 0.1866, 0.2778], ["O", 0.9874, 0.762, 0.3826], ["Ti", 0.5396, 0.6621, 0.7989], ["Ti", 0.1557, 0.8649, 0.4147], ["O", 0.3583, 0.4387, 0.5112], ["Ti", 0.048, 0.1737, 0.5346], ["Ti", 0.765, 0.7125, 0.5494], ["Ga", 0.0306, 0.7899, 0.3082], ["O", 0.8729, 0.7457, 0.4894], ["O", 0.0013, 0.223, 0.6919], ["O", 0.3463, 0.4881, 0.6669], ["Ti", 0.7458, 0.3474, 0.8016], ["O", 0.0978, 0.6204, 0.7848], ["Ti", 0.5736, 0.0575, 0.3599], ["O", 0.6669, 0.6701, 0.8411], ["O", 0.9741, 0.1922, 0.4062], ["O", 0.7547, 0.4633, 0.3963], ["O", 0.501, 0.4506, 0.4343], ["O", 0.8921, 0.9462, 0.3961], ["O", 0.5047, 0.3002, 0.355], ["Ti", 0.9687, 0.9089, 0.773], ["Ti", 0.0341, 0.3436, 0.4372], ["O", 0.5116, 0.8881, 0.3327], ["O", 0.8662, 0.4513, 0.618], ["Ti", 0.234, 0.0879, 0.4863], ["Ti", 0.3165, 0.3412, 0.4469], ["O", 0.6618, 0.8348, 0.7645], ["O", 0.0382, 0.5052, 0.4023], ["O", 0.4615, 0.7457, 0.8228], ["O", 0.3758, 0.1013, 0.7222], ["O", 0.9202, 0.0492, 0.4931], ["O", 0.3046, 0.1688, 0.6262], ["O", 0.8568, 0.3453, 0.8478], ["Ga", 0.3159, 0.5206, 0.3621], ["O", 0.6852, 0.1514, 0.3078], ["Ga", 0.4152, 0.825, 0.7716], ["Ti", 0.4037, 0.789, 0.3804], ["O", 0.7441, 0.4916, 0.8067], ["O", 0.928, 0.1762, 0.7898], ["Ti", 0.4944, 0.1398, 0.7885], ["Ti", 0.5924, 0.6668, 0.4332], ["Ga", 0.8919, 0.2215, 0.8598], ["O", 0.9464, 0.8366, 0.2642], ["O", 0.3527, 0.8132, 0.5184], ["O", 0.0676, 0.1162, 0.3263], ["O", 0.616, 0.293, 0.6219], ["Ti", 0.0601, 0.0988, 0.3979], ["O", 0.4672, 0.0658, 0.634], ["O", 0.7414, 0.5005, 0.6882], ["O", 0.3375, 0.6581, 0.7322], ["Ti", 0.702, 0.1732, 0.4689], ["O", 0.8814, 0.938, 0.8219], ["Ti", 0.7943, 0.9987, 0.4401], ["Ga", 0.8862, 0.4719, 0.4312], ["O", 0.3287, 0.7779, 0.6365], ["Ti", 0.6081, 0.1321, 0.5892], ["O", 0.1009, 0.9845, 0.4347], ["O", 0.7249, 0.0499, 0.5023], ["O", 0.8403, 0.6154, 0.9038], ["Ti", 0.3936, 0.9596, 0.4895], ["O", 0.7538, 0.193, 0.6614], ["O", 0.2624, 0.2117, 0.3824], ["Ti", 0.0961, 0.2352, 0.7584], ["O", 0.4356, 0.0579, 0.3336], ["O", 0.3092, 0.589, 0.5863], ["Ti", 0.4032, 0.4345, 0.7259], ["O", 0.6942, 0.5202, 0.5712], ["O", 0.7797, 0.9535, 0.6735], ["O", 0.1117, 0.5362, 0.6767], ["Ti", 0.8601, 0.2216, 0.7195], ["O", 0.137, 0.2925, 0.2458], ["Ti", 0.5982, 0.3556, 0.4159], ["Ti", 0.2169, 0.2548, 0.3003], ["Ti", 0.7723, 0.9953, 0.802], ["O", 0.1177, 0.0619, 0.5452], ["Ti", 0.6826, 0.7722, 0.696], ["O", 0.1588, 0.2014, 0.4686], ["O", 0.1345, 0.1462, 0.8162], ["O", 0.3289, 0.4172, 0.3162], ["Ga", 0.2592, 0.706, 0.5691], ["O", 0.9209, 0.7216, 0.5844], ["Ti", 0.3148, 0.4359, 0.5859], ["O", 0.5358, 0.0889, 0.521], ["Ga", 0.621, 0.5068, 0.6429], ["O", 0.6051, 0.2299, 0.8393], ["Ti", 0.7984, 0.6413, 0.8364], ["O", 0.8629, 0.3692, 0.7363], ["O", 0.1872, 0.9386, 0.3318], ["Ti", 0.7677, 0.4195, 0.5525], ["O", 0.9292, 0.108, 0.5936], ["O", 0.8558, 0.8087, 0.7194], ["O", 0.2403, 0.7829, 0.3857], ["O", 0.2641, 0.2654, 0.7344], ["O", 0.5733, 0.6123, 0.725], ["O", 0.7112, 0.6757, 0.3923], ["O", 0.4479, 0.6577, 0.3997], ["Ga", 0.1278, 0.6282, 0.3498], ["O", 0.2833, 0.0045, 0.539], ["O", 0.856, 0.3111, 0.4475], ["Ti", 0.7426, 0.3606, 0.6792], ["O", 0.1385, 0.9361, 0.77], ["O", 0.6294, 0.3746, 0.4959], ["O", 0.1756, 0.2949, 0.586], ["O", 0.1429, 0.3971, 0.7712], ["O", 0.4669, 0.9249, 0.4283], ["Ti", 0.3637, 0.1559, 0.3415], ["O", 0.5977, 0.1954, 0.4198], ["Ga", 0.0969, 0.7613, 0.7589], ["O", 0.3112, 0.0132, 0.4382], ["O", 0.7449, 0.2606, 0.5444], ["Ti", 0.9208, 0.776, 0.6543], ["O", 0.1194, 0.7816, 0.4765], ["O", 0.9497, 0.748, 0.8008], ["O", 0.8924, 0.5253, 0.5034], ["O", 0.361, 0.1523, 0.8181], ["Ti", 0.1973, 0.0215, 0.6], ["Ti", 0.249, 0.1107, 0.7657], ["O", 0.2744, 0.6299, 0.3335], ["H", 0.9556, 0.9148, 0.2775], ["H", 0.1733, 0.3819, 0.2407], ["H", 0.7713, 0.1739, 0.3144], ["H", 0.2566, 0.9274, 0.3202], ["H", 0.0861, 0.3627, 0.8902], ["H", 0.164, 0.1849, 0.851], ["H", 0.5206, 0.9856, 0.8452], ["H", 0.8749, 0.56, 0.905]]}, "structure_after_r2scan": {"lattice_angstrom": [[12.271, 0.0, 0.0], [-6.135, 10.627, 0.0], [0.0, 0.0, 24.811]], "sites_fractional": [["Mo", 0.1047, 0.5793, 0.0762], ["Te", 0.7694, 0.2392, 0.0021], ["Te", 0.7682, 0.239, 0.1486], ["Mo", 0.2695, 0.907, 0.0753], ["Te", 0.9363, 0.5742, 0.0055], ["Te", 0.9342, 0.5739, 0.1487], ["Mo", 0.1018, 0.0739, 0.0754], ["Te", 0.7665, 0.7409, 0.004], ["Te", 0.7664, 0.7389, 0.1496], ["Mo", 0.271, 0.4071, 0.0751], ["Te", 0.9315, 0.0695, 0.0039], ["Te", 0.9331, 0.071, 0.1481], ["Mo", 0.4334, 0.74, 0.0758], ["Te", 0.1025, 0.4094, 0.0051], ["Te", 0.1027, 0.4098, 0.1456], ["Mo", 0.4362, 0.2403, 0.0742], ["Te", 0.1009, 0.9065, 0.0034], ["Te", 0.1032, 0.908, 0.1481], ["Mo", 0.6023, 0.5735, 0.0759], ["Te", 0.2683, 0.2397, 0.0021], ["Te", 0.271, 0.2404, 0.1466], ["Mo", 0.7651, 0.9042, 0.0766], ["Te", 0.4366, 0.5745, 0.003], ["Te", 0.4352, 0.5734, 0.1484], ["Mo", 0.6028, 0.074, 0.0751], ["Te", 0.2695, 0.7418, 0.0024], ["Te", 0.2698, 0.7431, 0.1493], ["Mo", 0.7685, 0.4046, 0.0755], ["Te", 0.4359, 0.0731, 0.0022], ["Te", 0.4362, 0.0747, 0.1476], ["Mo", 0.9333, 0.7411, 0.0765], ["Te", 0.6037, 0.4081, 0.0025], ["Te", 0.6017, 0.4053, 0.1479], ["Mo", 0.9329, 0.2381, 0.0756], ["Te", 0.6006, 0.9055, 0.0031], ["Te", 0.5997, 0.9068, 0.1487], ["O", 0.3951, 0.2751, 0.5014], ["Ga", 0.7722, 0.0076, 0.574], ["Ga", 0.0106, 0.7165, 0.523], ["O", 0.7739, 0.8664, 0.5537], ["O", 0.2839, 0.853, 0.7435], ["Ti", 0.5409, 0.4544, 0.5237], ["O", 0.6346, 0.0113, 0.6045], ["O", 0.504, 0.9404, 0.7109], ["O", 0.2399, 0.4368, 0.4184], ["O", 0.0464, 0.2346, 0.8904], ["O", 0.1064, 0.6739, 0.5744], ["O", 0.7262, 0.0876, 0.4124], ["O", 0.2179, 0.9238, 0.6442], ["O", 0.7583, 0.0663, 0.8616], ["O", 0.7355, 0.0873, 0.7472], ["O", 0.4256, 0.5108, 0.7915], ["Ti", 0.1717, 0.5606, 0.7446], ["Ga", 0.8742, 0.7957, 0.417], ["Ga", 0.9657, 0.0734, 0.6563], ["O", 0.6539, 0.8333, 0.4538], ["O", 0.6436, 0.2783, 0.7449], ["O", 0.0611, 0.338, 0.5042], ["O", 0.0578, 0.6716, 0.2959], ["O", 0.5052, 0.3873, 0.693], ["O", 0.4843, 0.9978, 0.8154], ["O", 0.6265, 0.6323, 0.5086], ["Ga", 0.659, 0.0135, 0.6802], ["O", 0.488, 0.4623, 0.596], ["Ti", 0.3892, 0.6777, 0.6597], ["O", 0.7472, 0.7124, 0.6355], ["Ga", 0.031, 0.6057, 0.6397], ["Ga", 0.4603, 0.2273, 0.6627], ["O", 0.0199, 0.7221, 0.6874], ["O", 0.0263, 0.9622, 0.6332], ["Ti", 0.3531, 0.9356, 0.6766], ["O", 0.0354, 0.071, 0.7232], ["O", 0.5545, 0.7723, 0.6532], ["O", 0.3257, 0.2065, 0.2791], ["O", 0.9976, 0.7804, 0.3838], ["Ti", 0.5518, 0.6796, 0.7952], ["Ti", 0.1696, 0.8866, 0.413], ["O", 0.3793, 0.4683, 0.512], ["Ti", 0.0639, 0.1977, 0.5328], ["Ti", 0.7758, 0.7262, 0.5495], ["Ga", 0.0335, 0.8023, 0.3072], ["O", 0.8828, 0.7558, 0.4891], ["O", 0.0094, 0.2406, 0.6891], ["O", 0.3524, 0.5034, 0.6676], ["Ti", 0.7705, 0.3669, 0.8065], ["O", 0.1064, 0.634, 0.7835], ["Ti", 0.5802, 0.0695, 0.3631], ["O", 0.6772, 0.6843, 0.8349], ["O", 0.9995, 0.233, 0.3984], ["O", 0.7789, 0.4934, 0.4], ["O", 0.5196, 0.4679, 0.4357], ["O", 0.8827, 0.9497, 0.401], ["O", 0.5567, 0.3472, 0.3462], ["Ti", 0.988, 0.9357, 0.7716], ["Ti", 0.0574, 0.3712, 0.4348], ["O", 0.5181, 0.9034, 0.3339], ["O", 0.8772, 0.4687, 0.6208], ["Ti", 0.2582, 0.1149, 0.4854], ["Ti", 0.3353, 0.3614, 0.447], ["O", 0.674, 0.8505, 0.7592], ["O", 0.0562, 0.526, 0.4034], ["O", 0.4801, 0.7675, 0.8213], ["O", 0.3941, 0.1204, 0.7252], ["O", 0.945, 0.0806, 0.4827], ["O", 0.3121, 0.1848, 0.6282], ["O", 0.8809, 0.3537, 0.8488], ["Ga", 0.3235, 0.5327, 0.3577], ["O", 0.7013, 0.1607, 0.3146], ["Ga", 0.4249, 0.8431, 0.7728], ["Ti", 0.4142, 0.8015, 0.3816], ["O", 0.7773, 0.5141, 0.816], ["O", 0.9372, 0.1863, 0.7888], ["Ti", 0.5169, 0.1641, 0.7934], ["Ti", 0.5921, 0.6679, 0.4352], ["Ga", 0.9069, 0.2256, 0.8628], ["O", 0.9323, 0.8382, 0.2694], ["O", 0.3656, 0.8244, 0.5176], ["O", 0.1098, 0.1366, 0.345], ["O", 0.6262, 0.308, 0.6257], ["Ti", 0.0422, 0.0999, 0.4117], ["O", 0.4736, 0.0827, 0.6344], ["O", 0.7502, 0.5188, 0.6919], ["O", 0.3474, 0.6742, 0.7334], ["Ti", 0.7182, 0.1925, 0.4709], ["O", 0.8875, 0.9447, 0.8209], ["Ti", 0.7797, 0.9937, 0.4492], ["Ga", 0.9058, 0.4916, 0.4339], ["O", 0.3377, 0.7958, 0.6373], ["Ti", 0.6164, 0.15, 0.5905], ["O", 0.1161, 0.0048, 0.4368], ["O", 0.7431, 0.0679, 0.5093], ["O", 0.8772, 0.6927, 0.9018], ["Ti", 0.4043, 0.9731, 0.4907], ["O", 0.7611, 0.2078, 0.6625], ["O", 0.3387, 0.2451, 0.3984], ["Ti", 0.1026, 0.244, 0.7557], ["O", 0.4501, 0.0841, 0.3375], ["O", 0.3193, 0.6065, 0.5875], ["Ti", 0.4085, 0.4471, 0.7249], ["O", 0.7032, 0.5319, 0.575], ["O", 0.7852, 0.9681, 0.6624], ["O", 0.1265, 0.5545, 0.676], ["Ti", 0.8712, 0.2382, 0.7192], ["O", 0.0925, 0.239, 0.2446], ["Ti", 0.6207, 0.382, 0.4139], ["Ti", 0.2065, 0.2515, 0.2944], ["Ti", 0.7827, 0.0069, 0.8015], ["O", 0.1358, 0.086, 0.5429], ["Ti", 0.6943, 0.7875, 0.6932], ["O", 0.1763, 0.2223, 0.4662], ["O", 0.131, 0.1409, 0.8124], ["O", 0.302, 0.4137, 0.3114], ["Ga", 0.2715, 0.7239, 0.5697], ["O", 0.9328, 0.7362, 0.5839], ["Ti", 0.3286, 0.4561, 0.5843], ["O", 0.5482, 0.1032, 0.5215], ["Ga", 0.6305, 0.5262, 0.647], ["O", 0.6283, 0.2491, 0.8441], ["Ti", 0.8197, 0.6711, 0.8349], ["O", 0.8785, 0.3873, 0.7371], ["O", 0.1891, 0.9452, 0.3314], ["Ti", 0.781, 0.4383, 0.5533], ["O", 0.9402, 0.1249, 0.5889], ["O", 0.87, 0.8324, 0.7168], ["O", 0.2549, 0.8007, 0.3866], ["O", 0.273, 0.276, 0.7364], ["O", 0.5842, 0.6251, 0.7194], ["O", 0.714, 0.6878, 0.3939], ["O", 0.458, 0.6659, 0.3955], ["Ga", 0.1407, 0.6491, 0.3491], ["O", 0.2974, 0.0218, 0.5396], ["O", 0.8685, 0.3286, 0.4495], ["Ti", 0.7552, 0.3812, 0.6815], ["O", 0.156, 0.9595, 0.7668], ["O", 0.6483, 0.3954, 0.4969], ["O", 0.1889, 0.313, 0.5844], ["O", 0.1504, 0.4066, 0.7674], ["O", 0.48, 0.9431, 0.4286], ["Ti", 0.4065, 0.2055, 0.3393], ["O", 0.616, 0.2193, 0.4217], ["Ga", 0.1075, 0.7769, 0.7577], ["O", 0.3251, 0.0285, 0.4407], ["O", 0.7544, 0.2772, 0.547], ["Ti", 0.9357, 0.7964, 0.6532], ["O", 0.1327, 0.7988, 0.4749], ["O", 0.9657, 0.7702, 0.7946], ["O", 0.9088, 0.5423, 0.506], ["O", 0.3834, 0.1771, 0.8217], ["Ti", 0.2087, 0.0402, 0.5986], ["Ti", 0.2713, 0.1316, 0.7697], ["O", 0.2861, 0.6484, 0.3338], ["H", 0.9475, 0.9214, 0.2779], ["H", 0.0988, 0.3173, 0.2323], ["H", 0.7868, 0.1779, 0.3177], ["H", 0.2653, 0.9525, 0.3162], ["H", 0.097, 0.3095, 0.9116], ["H", 0.1144, 0.1616, 0.8487], ["H", 0.5295, 0.9984, 0.8476], ["H", 0.924, 0.6562, 0.9179]]}, "definitions": "The barrier for holes is the channel's valence edge less the insulator's, and that for electrons is the insulator's conduction edge less the channel's. By our own rule, the glass's valence edge passes over one filled level for every 20 anions, which in oxides usually puts it 0.2 to 0.7 eV under the highest, and with nitrogen can put it further. Its conduction edge passes over up to as many empty levels that are spread over fewer than ten atoms.", "run_times": ["r²SCAN and HSE06 on the channel in our DFT code, 2 runs (3 to 12 atoms): 17 to 235 s each on 16 vCPUs (AMD EPYC, Intel Xeon).", "melt, quench and vibrations of the glass with PET-MAD, 6 runs (114 atoms): 1,503 to 3,183 s each on 4 vCPUs (AMD EPYC, Intel Xeon).", "r²SCAN relaxation of the glass in our DFT code, 6 runs (114 atoms): 190 to 636 s each on 16 vCPUs (AMD EPYC).", "levels of the glass in our DFT code, once with HSE06 and twice with dielectric-dependent PBE0, 6 runs (114 atoms): 344 to 808 s each on 16 vCPUs (AMD EPYC).", "melt and quench of the film with PET-MAD, 16 runs (163 atoms): 2,691 to 2,985 s each on 4 vCPUs (AMD EPYC).", "relaxation of the sheet on the film with PET-MAD and D3, 16 runs (199 atoms): 531 to 1,310 s each on 4 vCPUs (AMD EPYC, Intel Xeon).", "r²SCAN+rVV10 relaxation of the stack in our DFT code, 16 runs (199 atoms): 141 to 781 s each on 16 vCPUs (AMD EPYC, Intel Xeon)."]}